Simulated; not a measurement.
{"formula": "Ba3MgFe2O9", "space_group": "P-3m1", "property": "relaxed structure and formation energy", "method": {"name": "r²SCAN+U (U = 2.5 eV on Fe)", "program": "dft", "known_error": "On oxides and halides with a U in our tests, it missed measured formation enthalpies by 0.03 eV per atom and volumes by 1% on average. Its competing phases and elements may have used any of our builds. Put on one zero, their energies agreed within 0.13 meV per atom in nine of ten, but about one magnetic run in fifty ended in another state."}, "notes": ["A learned potential took the relaxation's first steps, and DFT finished it. No distortion of lower symmetry was looked for, except any that an order of spins or orbitals brings, so the crystal may be unstable against one.", "The hull is built from a list of measured and predicted phases of these elements, in the same method. Most of those were relaxed by a learned potential and then loosely by DFT, which in a few left the potential's cell as it was.", "The energies of the metals with a U, and of O₂, F₂ and Cl₂, each have a shift that is fitted to measured formation enthalpies.", "The states at the Fermi level are averaged over about 0.1 eV.", "A label such as Ba1 counts that element's sites, in the structure's order.", "The formation energy is relative to bcc Ba, hcp Mg, Fe's fitted energy and O₂'s fitted energy.", "Our list of phases has no other structure of this formula, so none was compared.", "r²SCAN+U can choose the wrong magnetic order, or give one to a crystal that really has none."], "caution": "Some of these results are doubtful; see the notes after them.", "values": {"formation_energy_eV_per_atom": -2.228, "energy_above_hull_meV_per_atom": 87, "band_gap_eV": 0.0, "states_at_fermi_level_per_eV_per_atom": 0.27, "unenhanced_sommerfeld_coefficient_mJ_per_K2_per_mol_of_atoms": 0.64, "density_g_per_cm3": 6.11, "volume_Å3_per_atom": 12.54, "magnetic_order": "ferromagnetic", "kind_of_order_is_decided_in_this_method": true, "net_moment_μB_per_formula_unit": 6.37, "dimensions_of_bonding": 3, "is_polar": false, "nearest_neighbours_Å": {"Fe–O": 1.84, "Mg–O": 2.11, "Ba–O": 2.79}, "neighbours": {"Ba1": "12 O (6 at 2.79 and 6 at 2.81 Å) [BaO₁₂ cuboctahedron]", "Ba2": "12 O (3 at 2.79, 6 at 2.81 and 3 at 2.86 Å) [BaO₁₂ cuboctahedron]", "Mg": "6 O at 2.11 Å [MgO₆ octahedron]", "Fe": "6 O (3 at 1.84 and 3 at 2.01 Å) [FeO₆ octahedron]", "O1": "2 Fe at 2.01 Å (180° apart) and 4 Ba (2 at 2.79 and 2 at 2.81 Å)", "O2": "1 Fe at 1.84 Å, 1 Mg at 2.11 Å and 4 Ba (1 at 2.79, 2 at 2.81 and 1 at 2.86 Å)"}, "shortest_distances_of_other_pairs_Å": {"Ba–Fe": 3.42, "Ba–Mg": 3.45, "Mg–Fe": 3.95, "Ba–Ba": 3.96}, "lowest_mixture_of_other_formulas": [{"formula": "BaFeO3", "space_group": "R3m", "share_of_atoms": 0.667, "formation_energy_eV_per_atom": -2.208}, {"formula": "BaO2", "space_group": "I4/mmm", "share_of_atoms": 0.2, "formation_energy_eV_per_atom": -2.186, "structure_is_from": "the Materials Project"}, {"formula": "MgO", "space_group": "Fm-3m", "share_of_atoms": 0.133, "formation_energy_eV_per_atom": -3.047, "structure_is_from": "the Materials Project"}], "energy_above_that_mixture_meV_per_atom": 87}, "structure": {"cell": {"a": 5.611, "c": 6.9}, "sites": [["Ba", "1a", 0, 0, 0], ["Ba", "2d", "1/3", "2/3", 0.3295], ["Mg", "1b", 0, 0, 0.5], ["Fe", "2d", "1/3", "2/3", 0.8278], ["O", "3e", 0.5, 0, 0], ["O", "6i", 0.1758, 0.8242, 0.6799]], "relaxed_in": "r²SCAN+U (U = 2.5 eV on Fe)", "before_relaxation": {"source": "a calculated one from the Alexandria database", "space_group": "P-3m1", "cell": {"a": 5.735, "c": 7.036}, "sites": [["Ba", "1a", 0, 0, 0], ["Ba", "2d", "1/3", "2/3", 0.3333], ["Mg", "1b", 0, 0, 0.5], ["Fe", "2d", "1/3", "2/3", 0.8319], ["O", "3e", 0.5, 0, 0], ["O", "6i", 0.1727, 0.8273, 0.6768]]}}, "notes_on_the_results": {"notes": ["Through its 12 O, Ba1 shares faces with 6 Ba, 2 Mg and 6 Fe, and corners with 12 Ba. Through its 12 O, Ba2 shares faces with 6 Ba, 3 Mg and 5 Fe, and corners with 12 Ba. Through its 6 O, Mg shares faces with 8 Ba, and corners with 6 Fe. Through its 6 O, Fe shares faces with 8 Ba, and corners with 3 Mg and 3 Fe (Fe–O–Fe 180°).", "Occupations of the d shells' natural orbitals, out of 1 for each spin, with U = 2.5 eV on Fe: Fe, majority 1.00 × 3, 0.77 × 2 and minority 0.36 × 2, 0.21 × 3.", "The electrons with a U may settle in several states, and this is the lowest that a search found in this cell.", "The crystal comes out as a metal with its U, which suits insulators: a U favours moments, and an order of charges or orbitals that would open a gap can be missed."]}, "run_times": {"relaxation_and_ground_state": ["The learned potential PET-OMat, first guess at the structure, which DFT may not use (15 atoms): 14 s on 4 vCPUs (AMD EPYC).", "r²SCAN+U single point, 21 runs (15 atoms): from 8 s (36 k-points, spin-polarised, light settings) to 53 s (4×4×4 k-mesh, spin-polarised) on 4 vCPUs (AMD EPYC), summing to 9.0 min.", "r²SCAN+U single point, 16 runs (spin-polarised): from 11 s (30 atoms, 50 k-points, light settings) to 3.6 min (60 atoms, 288 k-points) on 16 vCPUs (AMD EPYC), summing to 9.5 min.", "r²SCAN+U search for the lowest filling of the orbitals, 2 runs (15 atoms, 18 k-points, spin-polarised, light settings): 11 s to 1.7 min each on 4 vCPUs (AMD EPYC).", "r²SCAN+U relaxation, 3 runs (spin-polarised): from 26 s (15 atoms, 243 k-points, 6 steps) to 3.1 min (60 atoms, 80 k-points, 5 steps) on 16 vCPUs (AMD EPYC), summing to 4.6 min.", "r²SCAN+U single point with band energies, 2 runs (15 atoms, 1,152 k-points, spin-polarised): 32 s (bands at 11 k-points) and 37 s (bands at 131 k-points) on 16 vCPUs (AMD EPYC).", "Together these used 4.8 vCPU-hours."]}}